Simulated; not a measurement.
{"formula": "Re2O4Cl5", "space_group": "P1", "property": "electric field gradients and quadrupole couplings", "method": {"name": "r²SCAN+rVV10", "program": "dft", "known_error": "In our tests on 74 crystals, none a known magnet or with a U, 83 quadrupole couplings lay typically 10% from the measured ones, but small ones can be far off, and in four salts with nearly degenerate d orbitals Fe's Mössbauer splittings were mostly 1.6 to 3 times too large."}, "notes": ["The gradients are for atoms at rest. Vzz is the tensor's principal value of largest size. A coupling is the size of eQVzz/h, for the isotope's tabulated quadrupole moment Q (Stone, IAEA, INDC(NDS)-0833, 2021). A site's number counts its element's sites in the structure's order. The gradients are calculated with harder PAW data than usual, which can change the gradients at elements other than Re by about a tenth.", "Spin–orbit coupling is left out, which can move the gradients at and beside Re. In our tests it moved some heavy elements' by next to nothing, and Bi's in Bi₂Se₃ by over half.", "The gradients are those of the magnetic state, whose order, uneven filling of the orbitals or slight distortion can give a site a gradient or an asymmetry that the structure's symmetry forbids. Where it makes a site's atoms differ, the largest is given. An NQR line leaves out the hyperfine field of that order, which would split it.", "The remaining notes are on the crystal's structure and ground state.", "r²SCAN+rVV10 can choose the wrong magnetic order, or give one to a crystal that really has none."], "caution": "Some of these results are doubtful; see the notes after them.", "values": {"sites": {"Re1": {"Vzz_1e21_V_per_m2": 36.0, "asymmetry": 0.05, "Vzz_axis": "towards a neighbouring O", "isotope": "187Re", "quadrupole_coupling_size_MHz": 1688, "highest_NQR_line_MHz": 506}, "Re2": {"Vzz_1e21_V_per_m2": 6.75, "asymmetry": 0.64, "Vzz_axis": "at 54° to its shortest bond (to O)", "isotope": "187Re", "quadrupole_coupling_size_MHz": 317, "highest_NQR_line_MHz": 88.9}, "O1": {"Vzz_1e21_V_per_m2": -4.17, "asymmetry": 0.99, "isotope": "17O", "quadrupole_coupling_size_MHz": 2.58, "highest_NQR_line_MHz": 0.683}, "O2": {"Vzz_1e21_V_per_m2": -5.04, "asymmetry": 0.89, "isotope": "17O", "quadrupole_coupling_size_MHz": 3.12, "highest_NQR_line_MHz": 0.84}, "O3": {"Vzz_1e21_V_per_m2": 3.96, "asymmetry": 0.99, "isotope": "17O", "quadrupole_coupling_size_MHz": 2.45, "highest_NQR_line_MHz": 0.649}, "O4": {"Vzz_1e21_V_per_m2": -4.04, "asymmetry": 0.11, "isotope": "17O", "quadrupole_coupling_size_MHz": 2.5, "highest_NQR_line_MHz": 0.748}, "Cl1": {"Vzz_1e21_V_per_m2": 18.5, "asymmetry": 0.22, "isotope": "35Cl", "quadrupole_coupling_size_MHz": 36.5, "highest_NQR_line_MHz": 18.4}, "Cl2": {"Vzz_1e21_V_per_m2": 18.6, "asymmetry": 0.26, "isotope": "35Cl", "quadrupole_coupling_size_MHz": 36.8, "highest_NQR_line_MHz": 18.6}, "Cl3": {"Vzz_1e21_V_per_m2": 17.1, "asymmetry": 0.11, "isotope": "35Cl", "quadrupole_coupling_size_MHz": 33.8, "highest_NQR_line_MHz": 16.9}, "Cl4": {"Vzz_1e21_V_per_m2": 18.6, "asymmetry": 0.23, "isotope": "35Cl", "quadrupole_coupling_size_MHz": 36.7, "highest_NQR_line_MHz": 18.5}, "Cl5": {"Vzz_1e21_V_per_m2": 18.5, "asymmetry": 0.29, "isotope": "35Cl", "quadrupole_coupling_size_MHz": 36.5, "highest_NQR_line_MHz": 18.5}}}, "structure": {"cell": {"a": 5.776, "b": 5.838, "c": 7.603, "alpha": 70.55, "beta": 80.14, "gamma": 86.19}, "sites": [["Re", "1a", 0, 0, 0], ["Re", "1a", 0.3357, 0.4797, 0.5611], ["O", "1a", 0.0886, 0.5588, 0.4629], ["O", "1a", 0.2623, 0.299, 0.7935], ["O", "1a", 0.4683, 0.7333, 0.5523], ["O", "1a", 0.814, 0.7908, 0.1465], ["Cl", "1a", 0.1292, 0.1473, 0.209], ["Cl", "1a", 0.3409, 0.7778, 0.9923], ["Cl", "1a", 0.5779, 0.2847, 0.4046], ["Cl", "1a", 0.7539, 0.3314, 0.9267], ["Cl", "1a", 0.9595, 0.9533, 0.7173]], "relaxed_in": "r²SCAN+rVV10", "starting_structure": "a calculated one from the Materials Project"}, "ground_state": {"method": "r²SCAN+rVV10", "program": "dft", "energy_above_hull_meV_per_atom": 6, "magnetic_order": "ferromagnetic", "kind_of_order_is_decided_in_this_method": false}, "notes_on_the_results": {"notes": ["By Löwdin's projections, Re1's d orbitals hold 4.97 electrons, and dxy + dx²−y² − (dxz + dyz)/2 − dz² is +0.52, with z along the axis of Vzz; Re2's d orbitals hold 4.69 electrons, and dxy + dx²−y² − (dxz + dyz)/2 − dz² is −0.04, with z along the axis of Vzz. These counts move charge from anions to cations, so they compare only between sites with like neighbours, and to about 0.03 electron. A positive imbalance makes Vzz more positive, but uneven p orbitals, which aren't counted, often outweigh it.", "Where the asymmetry is near 1, Vzz's sign and axis say little.", "The remaining notes are on the crystal's structure and ground state.", "The magnetic order is undecided, since the lowest states are too close to rank with confidence.", "The gap depends on the order: in r²SCAN+rVV10 and on the same k-points, another state, with opposed spins and no net moment, has a gap that is 0.06 eV wider.", "Where a spin is spread over several atoms, as here, the gap in r²SCAN+rVV10 was typically about half of HSE06's in our tests."]}, "run_times": {"this_property": ["r²SCAN+rVV10 single point with electric field gradients (11 atoms, 196 k-points, spin-polarised, 800 eV cutoff): 1.9 min on 16 vCPUs (AMD EPYC).", "r²SCAN+rVV10 single point (11 atoms, 196 k-points, spin-polarised): 38 s on 16 vCPUs (AMD EPYC).", "Together these used 41 vCPU-minutes."]}}